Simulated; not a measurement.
{"formula": "Ba2Se3", "space_group": "Cmc2_1", "property": "lattice thermal conductivity", "of": {"temperature_K": 300}, "method": {"name": "the phonons' Boltzmann equation with three-phonon, four-phonon and isotope scattering, and wave-like tunnelling between branches, on forces from r²SCAN+rVV10", "program": "The DFT code, phono3py 4.13 and FourPhonon 1.3, with our own scripts for the force constants", "known_error": "In our test of r²SCAN near 300 K on 7 crystals with such strongly damped phonons, it was typically a factor of 1.4 from the measured value, and mostly too low."}, "notes": ["The conductivity is a mean over directions, for the perfect lattice as it is at 0 K, whether or not that survives to this temperature.", "The force constants were fitted to the forces in 142 randomly displaced supercells, with Born charges found by perturbation theory with r²SCAN.", "The strongest bonds set the cubic forces' share, which says little of a loosely held atom.", "The carriers' medians are weighted by the heat that each mode carries, and that of the free path needn't be the product of the other two. These medians follow whichever modes still carry the heat, so more scattering can raise them.", "Branches are counted from the lowest at each wavevector.", "The phonons' mesh has 882 wavevectors, and a listed mode's share of the heat is that of all its equivalent wavevectors together. The modes nearest Γ also stand for the longer waves that the mesh misses, so their shares, and those of the lowest frequencies, depend on the mesh. The four-phonon rates are sampled at random, so the lifetime and share of a mode that is scattered mostly that way can be far off.", "Tunnelling between branches is in the conductivity, and is left out of the shares of the heat and of the medians.", "An element's sites are numbered in the order in which the structure lists them.", "Wavevectors q are in the reciprocal axes of the conventional cell.", "The remaining notes are on the crystal's structure and ground state.", "The gap in r²SCAN+rVV10 is typically 20 to 30% too narrow, by our tests."], "caution": "Some of these results are doubtful; see the notes after them.", "structure": {"cell": {"a": 8.543, "b": 9.035, "c": 8.46}, "sites": [["Ba", "8b", 0.2421, 0.1344, 0], ["Se", "4a", 0, 0.098, 0.3135], ["Se", "4a", 0, 0.2827, 0.7545], ["Se", "4a", 0, 0.4439, 0.227]], "relaxed_in": "r²SCAN+rVV10", "starting_structure": "a calculated one from the Alexandria database"}, "values": {"conductivity_W_per_m_K": 0.68, "conductivity_by_axis_W_per_m_K": {"a": 0.7, "b": 0.58, "c": 0.77}, "isotopically_pure_conductivity_W_per_m_K": 0.68, "conductivity_in_100_nm_grains_W_per_m_K": 0.61, "conductivity_by_axis_within_one_100_nm_grain_W_per_m_K": {"a": 0.61, "b": 0.55, "c": 0.66}, "frequency_below_which_heat_is_carried_in_100_nm_grains_cm-1": {"50%": 39, "90%": 119}, "percent_of_heat_by_the_lowest_three_branches_in_100_nm_grains": 51, "lattice_thermal_diffusivity_mm2_per_s": 0.55, "isochoric_heat_capacity_MJ_per_m3_K": 1.24, "heat_carriers": {"median_free_path_nm": 4.5, "median_speed_km_per_s": 1.5, "median_lifetime_ps": 2.8, "percent_of_heat_capacity_that_carries_half_the_heat": 1.7}, "frequency_below_which_heat_is_carried_cm-1": {"50%": 31, "90%": 114}, "percent_of_heat_by_frequency_cm-1": {"0 to 20": 26, "20 to 40": 33, "40 to 60": 14, "60 to 80": 9, "80 to 100": 5, "100 to 120": 5, "120 to 140": 3, "140 to 160": 3, "over 160": 2}, "percent_of_heat_by_branch": {"1": 13, "2": 24, "3": 20, "4": 4, "5": 4, "6": 3, "7 to 30": 31}, "modes_that_carry_the_most_heat": [{"branch": 3, "at": "q = (0, 0, 1/9)", "equivalent_wavevectors": 2, "frequency_cm-1": 17, "speed_km_per_s": 3.8, "lifetime_ps": 39, "percent_of_heat": 4.8}, {"branch": 2, "at": "q = (1/7, 0, 1/9)", "equivalent_wavevectors": 4, "frequency_cm-1": 15, "speed_km_per_s": 2.1, "lifetime_ps": 53, "percent_of_heat": 4.6}, {"branch": 3, "at": "q = (1/7, 1/7, 0)", "equivalent_wavevectors": 4, "frequency_cm-1": 23, "speed_km_per_s": 3.6, "lifetime_ps": 11, "percent_of_heat": 2.8}, {"branch": 3, "at": "q = (0, 1/7, 1/9)", "equivalent_wavevectors": 4, "frequency_cm-1": 21, "speed_km_per_s": 3.2, "lifetime_ps": 12, "percent_of_heat": 2.3}, {"branch": 2, "at": "q = (1/7, 1/7, 1/9)", "equivalent_wavevectors": 8, "frequency_cm-1": 18, "speed_km_per_s": 1.9, "lifetime_ps": 18, "percent_of_heat": 2.2}, {"branch": 3, "at": "q = (1/7, 1/7, 1/9)", "equivalent_wavevectors": 8, "frequency_cm-1": 29, "speed_km_per_s": 3.5, "lifetime_ps": 4.6, "percent_of_heat": 1.9}, {"branch": 3, "at": "q = (1/7, 0, 0)", "equivalent_wavevectors": 2, "frequency_cm-1": 22, "speed_km_per_s": 3.9, "lifetime_ps": 8.7, "percent_of_heat": 1.6}, {"branch": 1, "at": "q = (0, 0, 1/9)", "equivalent_wavevectors": 2, "frequency_cm-1": 7, "speed_km_per_s": 1.5, "lifetime_ps": 60, "percent_of_heat": 1.2}], "heat_capacity_weighted_anharmonic_linewidth_percent_of_frequency": 5.9, "cubic_forces_at_classical_thermal_displacements_percent_of_harmonic": 23, "four_phonon_percent_of_heat_carrying_phonons_scattering": 15, "tunnelling_percent_of_conductivity": 28}, "ground_state": {"method": "r²SCAN+rVV10", "program": "dft", "energy_above_hull_meV_per_atom": 85, "magnetic_order": "none"}, "notes_on_the_results": {"notes": ["The conductivity would be 16% higher without four-phonon scattering, and 1% lower in the relaxation-time approximation.", "Our own correction for the longest sound waves, which phono3py's mesh samples poorly, gives 8% of the conductivity.", "The grains' walls are taken to scatter every phonon. The conductivity in grains includes 0.19 W/(m K) of tunnelling, which was calculated again with the walls' scattering added to the modes' widths. The values by axis within one grain include tunnelling.", "Tunnelling isn't calculated again for the mean values without four-phonon scattering and with one isotope of each element, but is held at 0.19 W/(m K).", "By the fitted force constants, the lowest optical mode at Γ is 33 cm⁻¹, moving the atoms mostly along b, with 64% of its kinetic energy on Se (35% on Se2 and 23% on Se3) and 36% on Ba; and the lowest mode of the waves that double the cell, at q = (1, 0, 1/2), is 16 cm⁻¹, with 81% of its kinetic energy on Ba and 19% on Se (10% on Se1). Under 40 cm⁻¹ the fit can be off by tens of cm⁻¹, and can hide a weak instability. A mode can be low because its atoms are heavy, so these shares needn't show which atom is held most loosely.", "At 300 K its phonons are strongly damped. Heat then also shifts their frequencies, which is left out, and can change the value by a third or more.", "A separate calculation of its harmonic spectrum, by frozen waves, found no imaginary mode at its own wavevectors.", "The remaining notes are on the crystal's structure and ground state.", "Another structure of this formula, one from Alexandria in space group P-1, lies 15 meV per atom below the crystal."]}, "run_times": {"this_property": ["Drawing of randomly displaced supercells: 1 s on 4 vCPUs (AMD EPYC).", "r²SCAN+rVV10 single point, 140 runs: from 4 s (30 atoms, 2×2×2 k-mesh) to 41 s (50 atoms, 12 k-points) on 16 vCPUs, summing to 32 min.", "r²SCAN+rVV10 single point, 6 runs (30 atoms, 6 k-points): 21 to 24 s each on 4 vCPUs (Intel Xeon), summing to 2.2 min.", "r²SCAN DFPT permittivity and Born charges with their ground state (10 atoms, 60 k-points, 245-point k-mesh for the density and further k-points of its own for the field's response): 3.4 min on 16 vCPUs (Intel Xeon).", "phono3py and FourPhonon, phonon Boltzmann transport with three-phonon scattering and randomly sampled four-phonon processes, after a fit of force constants to given forces (10 atoms, 882 three-phonon q-points): 3.5 min on 16 vCPUs (AMD EPYC).", "Together these used 11 vCPU-hours."]}}